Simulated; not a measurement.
{"formula": "URh2Ge2", "space_group": "I4/mmm", "property": "electric field gradients and quadrupole couplings", "method": {"name": "r²SCAN", "program": "dft", "known_error": "In our tests on 74 crystals, none a known magnet or with a U, 83 quadrupole couplings lay typically 10% from the measured ones, but small ones can be far off, and in four salts with nearly degenerate d orbitals Fe's Mössbauer splittings were mostly 1.6 to 3 times too large."}, "notes": ["The gradients are for atoms at rest. Vzz is the tensor's principal value of largest size. A coupling is the size of eQVzz/h, for the isotope's tabulated quadrupole moment Q (Stone, IAEA, INDC(NDS)-0833, 2021).", "Spin–orbit coupling is left out, which can move the gradients at and beside U. In our tests it moved some heavy elements' by next to nothing, and Bi's in Bi₂Se₃ by over half.", "The gradients are those of the magnetic state, whose order, uneven filling of the orbitals or slight distortion can give a site a gradient or an asymmetry that the structure's symmetry forbids. Where it makes a site's atoms differ, the largest is given. An NQR line leaves out the hyperfine field of that order, which would split it.", "The remaining notes are on the crystal's structure and ground state.", "A partly filled 5f shell has several states in r²SCAN, and a calculation can end in one that is up to 0.1 eV per atom above the lowest, with another gap and another ranking of the magnetic orders. In our tests, r²SCAN's volumes for metals with moments on uranium ran from 4% too small to 7% too large.", "DFT can miss strong correlation in the 5f bands of uranium, so the real states at the Fermi level may be quite different.", "r²SCAN can give a metal moments that are too large, or that the real one lacks, and can choose the wrong order."], "caution": "Some of these results are doubtful; see the notes after them.", "structure": {"cell": {"a": 4.153, "c": 10.256}, "sites": [["U", "2a", 0, 0, 0], ["Rh", "4d", 0, 0.5, 0.25], ["Ge", "4e", 0, 0, 0.3785]], "relaxed_in": "r²SCAN", "starting_structure": "a calculated one from the Materials Project"}, "values": {"sites": {"U": {"Vzz_1e21_V_per_m2": null}, "Rh": {"Vzz_1e21_V_per_m2": -2.95, "asymmetry": 0.01}, "Ge": {"Vzz_1e21_V_per_m2": 5.06, "asymmetry": 0.04, "Vzz_axis": "along c (towards a neighbouring Ge)", "isotope": "73Ge", "quadrupole_coupling_size_MHz": 24.0, "highest_NQR_line_MHz": 3.99}}}, "ground_state": {"method": "r²SCAN", "program": "dft", "energy_above_hull_meV_per_atom": 0, "magnetic_order": "antiferromagnetic"}, "notes_on_the_results": {"notes": ["In 10²¹ V/m², Vzz comes out as −11.0 (asymmetry 0.03) at U. That isn't given as a value, since the f shell may be partly filled, and this calculation can't be relied on for which of its orbitals are filled.", "By Löwdin's projections, Ge's p orbital along the axis of Vzz holds 0.88 electrons, and the two across it 0.99 each on average. These counts move charge from anions to cations, so they compare only between sites with like neighbours, and to about 0.03 electron. In our tests an imbalance of under 0.2 electron followed the gradient poorly.", "At Rh, a coarser mesh of k-points may change the gradient by up to a quarter, or by 0.04 × 10²¹ V/m² where it is small.", "The remaining notes are on the crystal's structure and ground state.", "The ground state's moments on uranium are the spins alone, without the orbital moments that spin–orbit coupling brings. The real moments on uranium, and their order, may be quite different, and in many such metals they vanish."]}, "run_times": {"this_property": ["r²SCAN single point with electric field gradients, 2 runs (10 atoms, spin-polarised): 1.9 min (1,152 k-points) and 3.0 min (2,352 k-points) on 16 vCPUs (AMD EPYC).", "r²SCAN single point (10 atoms, 560 k-points, spin-polarised): 65 s on 16 vCPUs (AMD EPYC).", "Together these used 95 vCPU-minutes."]}}